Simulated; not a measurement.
{"capacitor": "A film of polar (Pca2₁) Hf₀.₅Zr₀.₅O₂ (001), 4 cation planes thick, at the polar bulk's lattice, between O-ended IrO₂(100) electrodes", "model": "It's a periodic stack at 0 K, which starts as one domain with abrupt, coherent interfaces, though the search may move their outermost anions. One slab of the electrode joins the film's top to the next image's bottom, which shorts the capacitor. The cell's area is 79.2 Å², each plane has 6 of the film's cations, and the electrodes are strained onto it. The alloy is one ordered arrangement, with the same composition in every layer, so its gap can differ from a random alloy's. Unless a change is named, the film starts stoichiometric, with each face ending in half of a plane of O, one for each outermost cation. Polarisation is counted from the cubic fluorite's, with every O kept between its two planes of cations.", "method": "Plane-wave PAW DFT in VASP 6.6.1 at 520 eV, with 2 irreducible k-points, Gaussian smearing of 0.15 eV and no spin. For each face the learned potential PET-MAD proposed structures, from a basin-hopping search of the registry and the outermost atoms' places, at one orientation of the electrode. Where it found several low ones, they were ranked by three DFT steps each, in a film of 6 cation planes whose middle was held as in the bulk. The whole stack's atoms and its third cell vector were then relaxed in r²SCAN+rVV10, with PET-MAD proposing the steps. Every other method is a single point on that structure. A barrier is the distance from the Fermi level to the film's band edge, extrapolated to its outermost cations along the straight line of the electrostatic potential at its middle's atoms, whose slope is the field. In a polar (001) fluorite that line is fitted with a tail from each face, which falls to 31% a plane, so its field is the one that the middle would have without the faces' distortions. r²SCAN+rVV10's edges are those of a crystal that repeats the film's middle, on a Γ-centred mesh and without spin–orbit coupling. Each other method's edges are those, moved by its difference from r²SCAN+rVV10 in the bulk. r²SCAN+rVV10, PBEsol, LDA and RPBE, whose gaps are too small, are each self-consistent in the whole stack. The values with HSE06's edges keep r²SCAN+rVV10's potential and Fermi level in the stack. The polarisation is the Berry phase of the crystal that repeats the middle, and the displacement field adds the electrons' response to the film's field, by PBEsol's optical permittivity. A layer's offset is null where it lacks a fifth or more of the bulk's anions. A contact is a pair within 1.2 times the sum of its covalent radii, and isn't a bond where anions lie between two metals.", "known_errors": "These ideal interfaces miss our marks against measured ones, which are rough, oxidised and full of defects. Our 52 barriers with HSE06's edges are a mean of 0.6 eV (28%) off, counting three that we couldn't calculate as wholly wrong, and their changes between electrodes 0.47 eV (94%), with 71% of signs right. In GaN the Fermi level always came out too near the valence band, by up to 1.2 eV. In our own tests, HSE06 in the whole stack differed from its edges alone by a mean of 0.15 eV, and by up to 0.7 (25%). An electrode twice as thick moved two stacks' barriers by up to 0.07 eV (3%), and Quantum ESPRESSO matched VASP's PBEsol barriers to a mean of 0.01 eV (under 1%). The barriers' changes on switching also miss our mark. Eight are a mean of 0.7 eV (130%) from measured ones, which is worse than guessing no change. SrRuO₃'s screening length on BaTiO₃ is 2.1 and 3.4 times two measured ones. An electrode twice as thick moved two stacks' changes by 0.05 eV (14 and 10%). Faces of nearly the same energy can have very different barriers, and the search can miss a lower one. Between HfO₂, Hf₀.₅Zr₀.₅O₂ and ZrO₂ on one electrode, beyond the usual shift between those films, 30% of the barriers differed by over 0.25 eV (14% of their mean), and the worst by 2.5 eV, which can reverse the change on switching. So such a difference may come from the face that was found, and not from the film or electrode.", "numerical_checks": "The relaxation took 11 DFT points, and left a largest force of 0.018 eV/Å. A single point with spin ended with moments of up to 0.48 µB, on Ir, and an energy 0.101 eV a cell lower.", "doubts": ["Some of these results are doubtful; see the notes after them."], "the_film's_bulk": {"lattice": "stress-free", "atoms_in_its_cell": 12, "that_cell's_r²SCAN+rVV10_edges_A": [5.245, 5.035, 5.057], "angles_deg": [90.0, 90.0, 90.0], "gaps_eV": {"r²SCAN+rVV10": 4.59, "PBEsol": 4.03, "LDA": 3.97, "RPBE": 4.14, "TASK": 5.33, "HSE06": 5.75}, "the_polar_phase's_r²SCAN+rVV10_polarisation_across_the_film_uC_per_cm2": 54.7, "its_PBEsol_optical_permittivity": 5.22}, "the_electrodes": {"crystal": "rutile IrO₂", "face": "O-ended IrO₂(100)", "r²SCAN+rVV10_bulk_a_b_c_A": [4.493, 4.493, 3.176], "principal_strains_to_fit_the_film_percent": [-2.9, -4.7], "atomic_planes": 15, "atoms_in_its_first_plane": {"O": 6}}, "polarised_upwards": {"outcome": "Its middle distorted out of its phase, and lies 0.21 Å (rms) from the nearest, the tetragonal one.", "between_the_outermost_cation_planes_A": 7.56, "r²SCAN+rVV10_in_the_middle": {"upward_polarisation_of_its_structure_at_no_field_uC_per_cm2": 3.7, "strain_across_the_film_percent": 1.3}, "r²SCAN+rVV10_cation_planes_from_the_bottom": {"height_A": [0.0, 2.42, 5.11, 7.56], "cations'_offset_above_their_layer's_anions_A": [null, -0.04, 0.08, null], "that_offset_in_the_bulk_A": [0.29, 0.29, 0.29, 0.29], "states_at_the_Fermi_level_per_eV_and_cation": [0.052, 0.003, 0.0031, 0.048], "nearest_phase_of_each_pair_of_neighbouring_layers": ["distorted", "distorted", "distorted"], "cations'_mean_Bader_charge_e": [2.64, 2.67, 2.67, 2.64]}, "r²SCAN+rVV10_interfaces": {"bottom": {"outermost_cations_to_the_electrode's_first_plane_A": 1.63, "that_plane's_buckling_A": 0.36, "outermost_non-metals'_heights_beyond_those_cations_A": {"O": [0.99, 1.04, 1.07, 1.15, 1.2, 1.42]}, "contacts_from_the_film_to_the_electrode": [{"pair": "O–Ir", "per_nm2": 7.6, "shortest_and_mean_A": [1.9, 1.97]}, {"pair": "Hf–O", "per_nm2": 6.3, "shortest_and_mean_A": [2.11, 2.31]}, {"pair": "Zr–O", "per_nm2": 5.0, "shortest_and_mean_A": [2.12, 2.29]}, {"pair": "Zr–Ir", "per_nm2": 7.6, "shortest_and_mean_A": [2.83, 3.35]}, {"pair": "Hf–Ir", "per_nm2": 6.3, "shortest_and_mean_A": [2.99, 3.18]}], "the_film_is_reconstructed_here": "Its atoms under the outermost cations lie up to 1.2 Å from the bulk's sites.", "Bader_charge_of_the_electrode's_nearer_half_e_per_nm2": -1.31, "outermost_non-metals'_mean_Bader_charges_e": {"O": -1.11}, "search": "PET-MAD relaxed 192 structures, and DFT tried 4. In J/m² over the chosen one they had 0.00, 0.00, 0.02, 0.09 in r²SCAN+rVV10, roughly, and 0.00, 0.00, 0.01, 0.06 on PET-MAD."}, "top": {"outermost_cations_to_the_electrode's_first_plane_A": 1.65, "that_plane's_buckling_A": 0.5, "outermost_non-metals'_heights_beyond_those_cations_A": {"O": [0.92, 0.93, 0.97, 0.98, 1.15, 1.26]}, "contacts_from_the_film_to_the_electrode": [{"pair": "O–Ir", "per_nm2": 7.6, "shortest_and_mean_A": [1.89, 1.99]}, {"pair": "Hf–O", "per_nm2": 5.0, "shortest_and_mean_A": [2.08, 2.17]}, {"pair": "Zr–O", "per_nm2": 6.3, "shortest_and_mean_A": [2.1, 2.36]}, {"pair": "Hf–Ir", "per_nm2": 6.3, "shortest_and_mean_A": [2.7, 3.26]}, {"pair": "Zr–Ir", "per_nm2": 6.3, "shortest_and_mean_A": [2.96, 3.2]}], "the_film_is_reconstructed_here": "Its atoms under the outermost cations lie up to 1.0 Å from the bulk's sites.", "Bader_charge_of_the_electrode's_nearer_half_e_per_nm2": -1.5, "outermost_non-metals'_mean_Bader_charges_e": {"O": -1.13}, "search": "PET-MAD relaxed 192 structures, and DFT tried 4. In J/m² over the chosen one they had 0.00, 0.01, 0.07, 0.22 in r²SCAN+rVV10, roughly, and 0.00, 0.00, 0.04, 0.33 on PET-MAD."}}, "r²SCAN+rVV10_structure": {"formula": "O108Hf12Zr12Ir30", "cell_A": [[5.245, 0.0, 0.0], [0.005, 15.105, 0.0], [1.358, 3.695, 22.339]], "only_these_atoms_are_printed": "those from 0.7 Å inside the outermost cations' planes to 3.7 Å outside", "atoms_x_y_z_A": "O 2.83 9.99 -3.66; O 1.11 12.48 -3.63; O 4.49 7.49 -3.61; O 0.97 4.95 -3.56; O 2.77 2.42 -3.50; O 4.64 15.01 -3.47; Ir 1.30 10.74 -2.75; Ir 2.92 8.26 -2.74; Ir 4.65 5.76 -2.70; Ir 1.16 3.21 -2.65; Ir 3.04 0.69 -2.60; Ir 4.87 13.24 -2.60; O 3.02 6.51 -1.76; O 4.77 4.00 -1.75; O 5.03 11.42 -1.68; O 1.33 9.04 -1.64; O 1.47 1.47 -1.58; O 2.44 11.47 -1.42; O 3.46 14.14 -1.40; O 0.35 6.50 -1.20; O 3.90 8.96 -1.15; O 0.80 13.79 -1.07; O 4.02 1.46 -1.04; O 1.96 4.04 -0.99; Hf 0.06 9.98 -0.11; Zr 2.51 12.79 -0.05; Hf 0.30 4.88 0.01; Hf 5.07 0.05 0.02; Zr 2.88 7.64 0.02; Zr 2.57 2.44 0.10; Hf 4.88 2.57 7.40; Zr 2.34 4.97 7.50; Zr 1.98 0.15 7.51; Hf 4.93 7.30 7.51; Zr 2.22 10.14 7.58; Hf 5.07 12.70 7.83; O 3.52 11.38 8.48; O 0.18 0.96 8.48; O 3.39 3.53 8.52; O 1.35 6.38 8.53; O 1.53 13.62 8.70; O 4.93 8.73 8.82; O 3.94 6.05 8.93; O 0.65 3.55 9.09; O 0.73 11.18 9.22; O 2.34 8.77 9.23; O 2.54 1.04 9.34; O 4.21 13.70 9.43; Ir 4.30 4.35 10.10; Ir 2.48 6.93 10.11; Ir 0.87 1.81 10.17; Ir 0.74 9.41 10.23; Ir 2.55 14.36 10.27; Ir 4.30 11.88 10.28; O 2.68 5.13 10.95; O 4.50 2.61 11.01; O 0.94 7.66 11.08; O 0.97 0.07 11.10; O 4.41 10.12 11.12; O 2.69 12.60 11.14"}}, "notes_on_the_results": {"doubts": ["The film is too thin to have a bulk-like middle, so no barrier or field is given, and its polarisation is rough.", "In this stack, the film didn't keep its starting state throughout. Its middle distorted out of its phase, and lies 0.21 Å (rms) from the nearest, the tetragonal one."]}, "run_times": ["r²SCAN+rVV10 relaxation of the film's bulk crystal in VASP (12 atoms): 974 s on 32 vCPUs (AMD EPYC).", "r²SCAN+rVV10, PBEsol, LDA, RPBE, TASK band edges of the film's bulk crystal in VASP (12 atoms): 110 s on 32 vCPUs (AMD EPYC).", "HSE06 band edges of the film's bulk crystal in VASP (12 atoms): 2,856 s on 32 vCPUs (AMD EPYC).", "r²SCAN+rVV10 Berry phases and PBEsol optical permittivity of the film's bulk crystal in VASP (12 atoms): 1,084 s on 32 vCPUs (AMD EPYC).", "r²SCAN+rVV10 relaxation of an electrode's bulk crystal in VASP (6 atoms): 997 s on 16 vCPUs (AMD EPYC).", "search for an interface's structure with the learned potential PET-MAD, 2 runs (162 atoms): 953 to 1,200 s each on 32 vCPUs (AMD EPYC).", "first relaxation of a capacitor with the learned potential PET-MAD, 8 runs (162 to 198 atoms): 18 to 46 s each on 8 vCPUs (AMD EPYC).", "r²SCAN+rVV10 relaxation of a capacitor in VASP, with steps from PET-MAD, 9 runs (162 to 198 atoms): 957 to 4,721 s each on 32 vCPUs (AMD EPYC, Intel Xeon).", "r²SCAN+rVV10 single point of a capacitor in VASP, with Bader charges by critic2 (162 atoms): 796 s on 32 vCPUs (AMD EPYC).", "PBEsol, LDA, RPBE single points of a capacitor in VASP (162 atoms): 1,142 s on 32 vCPUs (Intel Xeon).", "PBEsol single point of a capacitor in VASP (162 atoms): 573 s on 32 vCPUs (AMD EPYC).", "r²SCAN+rVV10 single point of a capacitor with spin in VASP (162 atoms): 1,457 s on 32 vCPUs (Intel Xeon).", "TASK single point of a capacitor in VASP (162 atoms): 566 s on 32 vCPUs (AMD EPYC).", "r²SCAN+rVV10 band edges and Berry phase of a crystal that repeats the film's middle in VASP (12 atoms): 81 s on 32 vCPUs (AMD EPYC)."]}